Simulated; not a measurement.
{"formula": "Ca3Y3MnS8", "space_group": "R-3m", "property": "band gap", "method": {"name": "HSE06, without phonons or spin–orbit coupling", "program": "dft", "known_error": "In our tests HSE06 left no gap in two magnets that are measured to have one of about 1 eV or more."}, "notes": ["The calculation keeps the crystal's symmetry, so it could miss a gap that needs orbitals or charges to order, or atoms to pair.", "The remaining notes are on the crystal's structure and ground state.", "Without a U, r²SCAN can turn an insulating sulfide or selenide with moments into a metal, as r²SCAN did GaV₄S₈ in our tests, though most such metals had no gap in HSE06 either.", "r²SCAN can give a metal moments that are too large, or that the real one lacks, and can choose the wrong order."], "caution": "The crystal's structure or ground state is in some doubt; see the notes after the results.", "structure": {"cell": {"a": 7.824, "c": 19.51}, "sites": [["Ca", "9d", 0.5, 0, 0.5], ["Y", "9e", 0.5, 0, 0], ["Mn", "3a", 0, 0, 0], ["S", "6c", 0, 0, 0.252], ["S", "18h", 0.1617, 0.8383, 0.0774]], "relaxed_in": "r²SCAN", "starting_structure": "a calculated one from the Alexandria database"}, "values": {"band_gap_eV": 0.0}, "ground_state": {"method": "r²SCAN", "program": "dft", "energy_above_hull_meV_per_atom": 53, "band_gap_eV": 0.0, "magnetic_order": "antiferromagnetic", "kind_of_order_is_decided_in_this_method": false}, "notes_on_the_results": {"notes": ["The remaining notes are on the crystal's structure and ground state.", "The magnetic order is undecided, since the lowest states are too close to rank with confidence.", "The ground state's Fermi level lies about 0.5 eV above a gap of about 0.8 eV, with 2 electrons between them for every 30 atoms."]}, "run_times": {"this_property": ["HSE06 single point with band energies, 2 runs (30 atoms, 25 k-points, bands at 5 k-points, spin-polarised): 76 to 85 s each on 32 vCPUs (AMD EPYC).", "PBEsol+U single point, 2 runs (30 atoms, 4 k-points, spin-polarised): 11 to 12 s each on 4 vCPUs (Intel Xeon).", "PBEsol+U search for the lowest filling of the orbitals (30 atoms, 4 k-points, spin-polarised, light settings): 10 s on 4 vCPUs (Intel Xeon).", "Together these used 88 vCPU-minutes."]}}